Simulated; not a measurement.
{"property": "adsorption energy", "adsorbate": "CCTBA", "adsorbate_name": "dicobalt hexacarbonyl tert-butylacetylene", "adsorbate_formula": "C12H10Co2O6", "surface": "Mo(110), with half a layer of O in threefold hollows (2×1)", "series": ["Adsorption of CCTBA on metals with adsorbed O, changing the metal, with its usual cover of O", "Adsorption of CCTBA on the metals, nitrides and oxides that meet in selective deposition, changing the surface"], "definition": "The energy of the slab with one adsorbate, less those of the relaxed clean slab and the free adsorbate, so that a negative one means binding. It has no zero-point, thermal or spin–orbit term.", "method": "Plane-wave PAW DFT, with a dipole correction and Gaussian smearing of 0.2 eV, extrapolated to none. r²SCAN+rVV10 relaxed the slabs at a cutoff of 570 eV with a shifted 2×2 mesh, and their energies are single points with a shifted 3×3 mesh. rev-vdW-DF2 and vdW-DF2 each relaxed the lowest structure and its references again, with no search of its own (so a looser form may be lower in it) and with the slab scaled to its own lattice, at 510 eV (570 for vdW-DF2). The free adsorbate is in a box, at Γ with 0.01 eV of smearing, relaxed from a conformer that the learned potential OrbMol chose. The DFT code's cutoffs are the middle of a smooth edge, and its single points have its search for lower electronic states. The slab's runs have no spin, and that with the adsorbate was tested for a magnetic state.", "slab": "The slab was cut from the bulk crystal, with 4 atomic layers. The lowest 2 are held at the bulk's places. Its pattern was then repeated in a wider cell. Its cell has 104 Mo and 13 O, and one adsorbate on one side, which is 0.55 per nm².", "search": "The learned potential PET-MAD with D3 and another learned potential proposed poses from 240 starts and 64 further moves. DFT took a few steps in 14 trials, and went on to relax 4. The search was for the whole molecule, and didn't look for its reactions, whose products may lie much lower. A further search with PET-MAD, from 80 more starts, let the molecule's ligands slip on its metal, and DFT's trials include its best whole poses. Starts were put in contact, so a barrier may lie between the gas and a structure here.", "known_errors": "This sort of face wasn't checked against measurements. On others r²SCAN+rVV10 mostly bound small adsorbates too strongly, with mean errors of 23% for atoms, radicals and CO on bare metals, 31% for other molecules there and 41% on bare conducting compounds. Against the RPA on its own structures, on Cu, Ru, Mo and TiN, r²SCAN+rVV10 bound molecules more strongly by 0.42 eV on average (44%, in 38 cases), and atoms and radicals by 0.45 eV (12%, in 17). rev-vdW-DF2 did so by 21% and 13%. In 70 random cases, two searches that were at least as thorough as this one differed by over 0.05 eV in five (by up to 1.2 eV, or about 50%), and in a sixth only one of them found a minimum with the molecule whole. So a lower structure is missed in a few per cent or more. In 25 cases, 1.3 to 2 times the area moved the energy by 0.02 eV on average (1%), and 0.19 at most. On ten metallic faces two more held layers moved CO's and O's energies by 0.06 eV on average (2%), and by 0.13 at most.", "notes": ["The pattern of O is borrowed from W(110)."], "adsorption_energy_eV": {"r²SCAN+rVV10": -1.69, "rev-vdW-DF2": -1.32, "vdW-DF2": -0.19}, "agreement": "The 3 functionals agree on the sign. They span 1.50 eV, or 89% of r²SCAN+rVV10's value.", "lower_product_from_another_start": {"about": "So in r²SCAN+rVV10 the whole adsorbate is at best metastable. The barrier to this wasn't calculated and may be high, and other products may lie lower.", "binding": "1 of its O is bonded to 2 Mo of the surface; 1 of its Co is bonded to 2 Mo of the surface. It has rearranged. Within the adsorbate 1 Co–C bond opened and 1 C–C and 1 Co–C bonds formed.", "energy_from_the_same_zero_eV": {"r²SCAN+rVV10": -1.81, "rev-vdW-DF2": -1.45, "vdW-DF2": -0.5}}, "in_r²SCAN+rVV10": {"geometry": {"about": "A bond here is a distance within 0.4 Å of the sum of two covalent radii, or 0.3 Å with H.", "binding": "2 of its C are each bonded to 3 Mo of the surface; 2 of its O are each bonded to 2 Mo of the surface.", "bonds_to_the_surface": {"adsorbate C (which had bonds to 1 Co and 1 O) to surface Mo (which had 2 O among its neighbours)": {"ang": [2.07, 2.58], "bond_index_ICOBI": [0.72, 0.13]}, "adsorbate C (which had bonds to 1 Co and 1 O) to surface Mo (which had 1 O among its neighbours)": {"ang": [2.15, 2.25, 2.33, 2.51], "bond_index_ICOBI": [0.58, 0.3, 0.38, 0.14]}, "adsorbate O (which had bonds to 1 C) to surface Mo (which had 1 O among its neighbours)": {"ang": [2.12, 2.2], "bond_index_ICOBI": [0.34, 0.28]}, "adsorbate O (which had bonds to 1 C) to surface Mo (which had 2 O among its neighbours)": {"ang": [2.19, 2.35], "bond_index_ICOBI": [0.32, 0.18]}}, "height_of_its_lowest_C_over_the_outermost_O_ang": 0.33, "its_most_changed_bonds_free_and_adsorbed_ang": {"C–O": [[1.143, 1.342], [1.142, 1.263], [1.142, 1.143], [1.142, 1.143]], "Co–C": [[1.749, 1.857], [1.966, 2.064], [1.944, 1.976], [1.783, 1.761]], "C–C": [[1.342, 1.321], [1.536, 1.54], [1.527, 1.529], [1.5, 1.502]]}, "largest_move_in_the_slab_but_for_H_ang": {"Mo": 0.28}, "shortest_distance_to_its_periodic_images_ang": 7.26}, "parts_of_the_energy_eV": {"straining_the_slab": 0.96, "straining_the_adsorbate": 3.57, "joining_the_two_in_those_shapes": -6.22}, "rVV10's_term_within_the_whole_eV": -1.16, "bader_charges_e": {"net_on_the_adsorbate's_atoms": -1.62, "at_its_closest_bonds_before_and_after": {"adsorbate O (which had bonds to 1 C)": [-1.19, -1.13], "surface Mo (which had 1 O among its neighbours)": [0.38, 0.81], "adsorbate C (which had bonds to 1 Co and 1 O)": [1.04, -0.09], "surface Mo (which had 2 O among its neighbours)": [0.62, 0.95]}}, "dipole_of_the_free_adsorbate_debye": 2.81, "work_function_clean_and_covered_eV": [5.18, 5.0], "d_band_centre_of_the_clean_site_from_the_fermi_level_eV": {"Mo": -0.28}, "other_relaxed_structures": [{"binding": "2 of its C are each bonded to 3 Mo of the surface; 2 of its O are each bonded to 2 Mo of the surface.", "closest_bonds": ["adsorbate C (which had bonds to 1 Co and 1 O) to surface Mo (which had 1 O among its neighbours), 2.07 Å", "adsorbate C (which had bonds to 1 Co and 1 O) to surface Mo (which had 2 O among its neighbours), 2.10 Å"], "energy_from_the_same_zero_eV": -1.6}, {"binding": "No atom of it is within bonding distance of the surface, and it has no ordinary hydrogen bond.", "energy_from_the_same_zero_eV": -1.15}], "structure": {"about": "In Å, from the slab's nearest atom, with z along the outward normal.", "cell_ang": [[13.704, 0.0, 0.0], [-5.41, 13.261, 0.0], [0.0, 0.0, 32.0]], "adsorbate": ["C 2.17 -0.83 4.28", "C 1.08 -1.54 5.10", "C 1.68 -2.81 5.73", "C 0.58 -0.61 6.21", "C -0.02 -1.99 4.19", "C -0.35 -2.94 3.33", "Co -0.91 -1.24 2.49", "C -0.78 0.36 3.22", "O -0.68 1.38 3.72", "C -2.37 -0.90 1.49", "O -3.38 -0.15 1.61", "C 0.35 -1.66 1.18", "O 1.59 -2.14 1.38", "Co -1.93 -2.45 4.35", "C -1.83 -3.23 5.92", "O -1.78 -3.73 6.95", "C -2.86 -1.00 4.82", "O -3.47 -0.08 5.12", "C -3.10 -3.57 3.59", "O -3.82 -4.38 3.21", "H 2.99 -0.54 4.94", "H 1.80 0.07 3.79", "H 2.57 -1.49 3.51", "H 2.08 -3.47 4.96", "H 2.49 -2.53 6.40", "H 0.94 -3.35 6.31", "H 0.13 0.30 5.81", "H -0.17 -1.11 6.83", "H 1.41 -0.32 6.85", "H 0.01 -3.82 2.82"], "nearest_atoms_of_the_slab": ["Mo 0.00 0.00 0.00", "Mo 0.97 -3.16 -0.37", "Mo -1.54 -2.09 -0.11", "Mo 2.62 -1.08 -0.25", "Mo -4.18 -1.01 -0.25", "O 0.59 -4.80 0.86", "Mo -2.51 1.03 -0.23", "O 1.79 0.54 0.87", "O -0.88 1.64 0.88", "O -1.97 -3.86 0.91", "O -3.42 2.54 0.83", "O -4.49 -2.72 0.88", "O 4.26 -0.62 0.87", "Mo 3.49 -4.14 -0.36", "Mo -5.04 2.04 -0.29", "Mo -3.56 -4.12 -0.29", "Mo -1.03 -5.14 -0.31", "Mo 0.45 -1.56 -2.48", "Mo -6.66 -0.02 -0.34", "Mo 5.10 -2.08 -0.28"]}}, "as_the_other_functionals_relaxed_it": {"rev-vdW-DF2": {"lattice_longer_by_percent": 0.1, "bond_from_its_C_to_Mo_ang": 2.09}, "vdW-DF2": {"lattice_longer_by_percent": 2.7, "binding": "1 of its C is bonded to 2 Mo of the surface; 2 of its O are each bonded to 1 Mo of the surface.", "bond_from_its_C_to_Mo_ang": 2.26}}, "orbital_levels_from_the_vacuum_eV": {"about": "An empty level within 1.2 eV of the vacuum is left out.", "r²SCAN+rVV10": {"free_adsorbate": {"highest_filled": -6.08, "lowest_empty": -3.33}}}, "runs_below": "They are those on the slab with its adsorbate, and any that ran out of memory. The references' had like inputs, and are left out with their warnings. The first steps were stopped after six on purpose, which the DFT code can call a failure.", "run_times": ["relaxations with a learned potential, and not DFT (147 atoms): 41 s on one shared H100.", "search for poses with the learned potential PET-MAD-S 1.6.0 and D3, 2 runs (147 atoms): 1,701 to 2,367 s each on 16 vCPUs (AMD EPYC, Intel Xeon).", "r²SCAN+rVV10 first steps from several poses in the DFT code, 4 runs (147 atoms): 837 to 2,664 s each on 16 vCPUs (AMD EPYC, Intel Xeon).", "r²SCAN+rVV10 relaxation, 4 runs (147 atoms): 770 to 1,362 s each on 16 vCPUs (AMD EPYC, Intel Xeon).", "r²SCAN+rVV10 single point (147 atoms): 2,495 s on 60 vCPUs (Intel Xeon).", "r²SCAN+rVV10 single point, 3 runs (147 atoms): 615 to 962 s each on 32 vCPUs (Intel Xeon).", "rev-vdW-DF2 relaxation, 2 runs (147 atoms): 851 to 3,985 s each on 16 vCPUs (Intel Xeon).", "rev-vdW-DF2 single point, 2 runs (147 atoms): 174 to 287 s each on 32 vCPUs (Intel Xeon).", "vdW-DF2 relaxation, 2 runs (147 atoms): 1,863 to 2,815 s each on 16 vCPUs (Intel Xeon).", "vdW-DF2 single point, 2 runs (147 atoms): 120 to 208 s each on 32 vCPUs (AMD EPYC, Intel Xeon)."]}